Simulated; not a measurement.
{"formula": "C19H13BrO3S", "space_group": "P-1", "property": "point defect", "of": {"defect": "O vacancy", "site": ["O", "2i", 0.228, 0.602, 0.3802]}, "method": {"name": "HSE06 supercell at one k-point, with the atoms held where r²SCAN+rVV10 left them after a search in PBEsol, and corrected for its size", "program": "VASP 6.6.1, with our DFT code for the band gap and the permittivities, and pydefect 0.10.1 for the correction", "known_error": "Seven anion vacancies' levels were 0.5 eV from measured ones on average."}, "notes": ["Charges from +2 to −2 were calculated, in a supercell of 148 atoms whose images lie 11.6 Å apart. There, at one mean-value k-point, away from Γ, VASP relaxed nine defect structures with PBEsol, and then, with r²SCAN+rVV10, the best at each charge that the defect held. A relaxation stops, often at its first step in the second functional, once it is predicted to gain under 4 meV more in the first or 8 meV in the second, and that gain is counted. One that runs out of steps may have up to 50 meV left. The size correction (after Kumagai and Oba) uses a static permittivity of 2.8 to 3.9 by axis. Of three sites it is on the one that is lowest at a charge of 0, by 0.10 and 1.99 eV in PBEsol. Its other charges were started only there, and on another site its levels may differ.", "VASP then ran HSE06 on one of the defect's structures and on the perfect cell, with the atoms held. Those are the states that were stable in r²SCAN or might become so, and the hybrid hasn't tested any other charge. The valence-band top is the perfect cell's highest level, moved by r²SCAN's step from its k-point to the true top, and the gap of 3.5 eV is HSE06's by our DFT code.", "The remaining notes are on the crystal's structure and ground state.", "In a crystal of molecules, the gap in r²SCAN+rVV10 was typically 35 to 45% narrower than by G₀W₀ in our tests."], "caution": "Some of these results are doubtful; see the notes after them.", "structure": {"cell": {"a": 6.767, "b": 10.85, "c": 11.089, "alpha": 109.08, "beta": 103.18, "gamma": 91.89}, "sites": [["C", "2i", 0.0184, 0.2287, 0.4026], ["C", "2i", 0.1022, 0.1244, 0.4335], ["C", "2i", 0.1275, 0.3526, 0.4481], ["C", "2i", 0.1948, 0.1844, 0.9051], ["C", "2i", 0.1905, 0.3677, 0.8227], ["C", "2i", 0.2157, 0.1342, 0.0056], ["C", "2i", 0.2141, 0.321, 0.9301], ["C", "2i", 0.2123, 0.4989, 0.8425], ["C", "2i", 0.2583, 0.221, 0.1365], ["C", "2i", 0.2572, 0.4096, 0.064], ["C", "2i", 0.2566, 0.5835, 0.973], ["C", "2i", 0.2795, 0.355, 0.1649], ["C", "2i", 0.2762, 0.5469, 0.0838], ["C", "2i", 0.3023, 0.1442, 0.5092], ["C", "2i", 0.3134, 0.6715, 0.1922], ["C", "2i", 0.3176, 0.7694, 0.1388], ["C", "2i", 0.3264, 0.3724, 0.5253], ["C", "2i", 0.3493, 0.9142, 0.1909], ["C", "2i", 0.4138, 0.2677, 0.554], ["H", "2i", 0.0165, 0.0281, 0.398], ["H", "2i", 0.062, 0.4322, 0.4211], ["H", "2i", 0.1632, 0.119, 0.8033], ["H", "2i", 0.1528, 0.2964, 0.7235], ["H", "2i", 0.1988, 0.0288, 0.9835], ["H", "2i", 0.1953, 0.5376, 0.7628], ["H", "2i", 0.2023, 0.9538, 0.1872], ["H", "2i", 0.2741, 0.1829, 0.2169], ["H", "2i", 0.3099, 0.4197, 0.2661], ["H", "2i", 0.37, 0.0618, 0.5292], ["H", "2i", 0.4128, 0.4686, 0.5603], ["H", "2i", 0.4265, 0.9481, 0.1293], ["H", "2i", 0.4397, 0.9528, 0.2924], ["O", "2i", 0.228, 0.602, 0.3802], ["O", "2i", 0.2526, 0.8382, 0.402], ["O", "2i", 0.2828, 0.7166, 0.0065], ["S", "2i", 0.3256, 0.7112, 0.3598], ["Br", "2i", 0.2482, 0.7976, 0.7089]], "relaxed_in": "r²SCAN+rVV10", "starting_structure": "a measured one from the Crystallography Open Database"}, "values": {"host_band_gap_eV": 3.52, "stable_charges": [0], "transition_levels": []}, "ground_state": {"method": "r²SCAN+rVV10", "program": "our DFT code", "energy_above_hull_meV_per_atom": 237, "magnetic_order": "none"}, "notes_on_the_results": {"notes": ["The defect is neutral at every Fermi level, with no level found in the gap. No positive state was found to be stable in the gap. No negative state was found to be stable in the gap.", "Counting from the valence-band top, the study from r²SCAN+rVV10's energies, in the same gap, has no level in the gap.", "At a charge of 0, its nearest S (at first 1.44 Å away) moves about 0.1 Å inwards.", "At a charge of 0, HSE06 leaves a force of 0.8 eV/Å, net of any in the perfect cell, on an atom, so that state might gain up to some tenths of an eV by relaxing.", "HSE06 often makes so wide a gap too narrow, by a few tenths of an eV or, in the widest, by over 2 eV, so levels may lie further from one edge or both than is given, and one just inside the true gap may be missed."]}, "run_times": {"this_property": ["Our DFT code, r²SCAN single point, 2 runs (74 atoms): 19 s (16 k-points) and 40 s (60 k-points) on 16 vCPUs (Intel Xeon).", "Our DFT code, r²SCAN single point with band energies, 3 runs (74 atoms): from 35 s (16 k-points, bands at 15 k-points) to 62 s (16 k-points, bands at 77 k-points) on 16 vCPUs (Intel Xeon), summing to 2.3 min.", "Our DFT code, HSE06 single point with band energies (74 atoms, 12 k-points, bands at 1 k-point): 4.8 min on 32 vCPUs (Intel Xeon).", "Our DFT code, r²SCAN DFPT Γ-point phonons, permittivity and Born charges with their ground state (74 atoms, 36 k-points, further k-points of its own for the field's response): 12 min on 16 vCPUs (Intel Xeon).", "pydefect, finite-size charge corrections, 6 runs: 2 to 3 s each on 4 vCPUs, summing to 17 s.", "Its runs, timed or not, include those on the perfect crystal, and the semilocal search for the defect's structures."]}}